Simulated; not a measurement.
{"formula": "RbH2PO4", "space_group": "P2_1/c", "property": "phonon spectrum", "method": {"name": "harmonic phonons by finite displacements in r²SCAN", "program": "Our DFT code for the forces and phonopy 4.13 for the interpolation, with our own scripts for the force constants and sums", "known_error": "In our tests of r²SCAN, 11 of 136 crystals with a measured structure had an imaginary mode, and in 7 crystals whose lowest mode was at 20i to 73i cm⁻¹, VASP's lay within 9 cm⁻¹ of it."}, "notes": ["The force constants are from frozen waves at 8 distinct wavevectors, on a superlattice that is at least 12 Å across.", "The LO–TO splitting is from Born charges and ε∞ found by perturbation theory in our DFT code with r²SCAN.", "The zone's boundary is listed only where a wave doubles the cell.", "The dispersion's lines are in the reciprocal axes of the conventional cell, and run from Γ up to the wave that doubles the primitive cell. A point with * is interpolated, which is least sure for the lowest branches, and can make a real mode imaginary. At ζ = 0 the longitudinal modes have their shift for that direction. Only the lowest and the highest modes are listed, and … stands for the rest.", "A negative frequency is an imaginary one.", "Wavevectors q are in the reciprocal axes of the conventional cell.", "The remaining notes are on the crystal's structure and ground state.", "The gap in r²SCAN is typically 20 to 30% too narrow, by our tests."], "caution": "Some of these results are doubtful; see the notes after them.", "structure": {"cell": {"a": 7.604, "b": 6.19, "c": 9.521, "beta": 108.13}, "sites": [["Rb", "4e", 0.2694, 0.2351, 0.2905], ["H", "2a", 0, 0, 0], ["H", "2c", 0, 0, 0.5], ["H", "4e", 0.3567, 0.7264, 0.3335], ["P", "4e", 0.2365, 0.7458, 0.0188], ["O", "4e", 0.0821, 0.5923, 0.9289], ["O", "4e", 0.1601, 0.5211, 0.5084], ["O", "4e", 0.3254, 0.6689, 0.1751], ["O", "4e", 0.3943, 0.7439, 0.9439]], "relaxed_in": "r²SCAN", "starting_structure": "a calculated one from the Materials Project"}, "values": {"has_imaginary_modes": true, "most_imaginary_frequency_cm-1": -777, "most_imaginary_at": "q = (1/2, 0, 0)", "highest_frequency_cm-1": 2833, "optical_frequencies_at_gamma_cm-1": [-774, -774, -94, 48, 53, 59, 62, 66, 68, 69, 73, 74, 78, 81, 81, 92, 96, 99, 101, 104, 108, 114, 115, 115, 127, 127, 133, 144, 158, 161, 236, 253, 312, 327, 340, 345, 365, 376, 388, 417, 429, 449, 468, 468, 481, 498, 511, 529, 550, 569, 570, 653, 655, 664, 671, 673, 798, 892, 917, 920, 943, 979, 986, 986, 992, 1010, 1014, 1052, 1067, 1088, 1093, 1136, 1154, 1155, 1159, 1171, 1177, 1186, 1187, 1187, 1216, 1253, 1253, 1292, 1334, 1456, 1458, 1479, 1483, 2670, 2675, 2782, 2828], "frequencies_at_zone_boundary_cm-1": {"q = (1/2, 0, 0)": [-777, -773, -53, 30, 32, 37, 41, 58, 62, 63, 68, 68, 74, 76, 76, 83, 84, 87, 88, 95, 101, 102, 107, 108, 114, 115, 117, 121, 125, 130, 149, 159, 183, 227, 243, 304, 328, 344, 353, 367, 378, 387, 419, 428, 467, 468, 470, 493, 510, 528, 547, 551, 570, 571, 653, 656, 674, 675, 716, 889, 910, 917, 946, 976, 987, 988, 990, 993, 1010, 1048, 1060, 1088, 1093, 1096, 1141, 1154, 1156, 1166, 1166, 1175, 1187, 1195, 1204, 1254, 1256, 1259, 1356, 1363, 1458, 1462, 1479, 1502, 2672, 2675, 2800, 2813], "q = (1/2, 0, 1/2)": [-774, -774, 42, 42, 44, 44, 50, 50, 63, 63, 65, 65, 70, 70, 84, 84, 90, 90, 100, 100, 107, 107, 112, 112, 115, 115, 121, 121, 126, 126, 190, 190, 205, 205, 249, 249, 337, 337, 368, 368, 389, 389, 419, 419, 466, 466, 493, 493, 514, 514, 546, 546, 572, 572, 654, 654, 674, 674, 837, 837, 907, 907, 933, 933, 984, 984, 990, 990, 1030, 1030, 1073, 1073, 1090, 1090, 1153, 1153, 1156, 1156, 1171, 1171, 1194, 1194, 1226, 1226, 1255, 1255, 1357, 1357, 1457, 1457, 1483, 1483, 2747, 2747, 2768, 2768], "q = (0, 0, 1/2)": [-771, -771, 29, 29, 32, 32, 44, 44, 58, 58, 66, 66, 72, 72, 78, 78, 90, 90, 96, 96, 106, 106, 109, 109, 117, 117, 121, 121, 129, 129, 184, 184, 220, 220, 262, 262, 329, 329, 357, 357, 384, 384, 414, 414, 445, 445, 478, 478, 505, 505, 546, 546, 572, 572, 653, 653, 672, 672, 719, 719, 906, 906, 930, 930, 984, 984, 992, 992, 1030, 1030, 1071, 1071, 1090, 1090, 1145, 1145, 1155, 1155, 1177, 1177, 1186, 1186, 1222, 1222, 1254, 1254, 1325, 1325, 1459, 1459, 1481, 1481, 2733, 2733, 2822, 2822], "q = (0, 1/2, 0)": [-447, -447, -92, -92, 30, 30, 51, 51, 58, 58, 63, 63, 71, 71, 75, 75, 88, 88, 94, 94, 104, 104, 104, 104, 117, 117, 119, 119, 129, 129, 150, 150, 268, 268, 278, 278, 319, 319, 336, 336, 383, 383, 389, 389, 452, 452, 460, 460, 518, 518, 532, 532, 578, 578, 638, 638, 672, 672, 705, 705, 901, 901, 930, 930, 985, 985, 999, 999, 1002, 1002, 1046, 1046, 1118, 1118, 1131, 1131, 1166, 1166, 1178, 1178, 1192, 1192, 1203, 1203, 1264, 1264, 1295, 1295, 1467, 1467, 1471, 1471, 2673, 2673, 2800, 2800], "q = (1/2, 1/2, 0)": [-433, -433, -137, -137, 36, 36, 43, 43, 58, 58, 62, 62, 70, 70, 73, 73, 77, 77, 84, 84, 105, 105, 107, 107, 117, 117, 120, 120, 134, 134, 151, 151, 236, 236, 279, 279, 290, 290, 335, 335, 376, 376, 393, 393, 451, 451, 459, 459, 516, 516, 538, 538, 575, 575, 640, 640, 673, 673, 718, 718, 903, 903, 931, 931, 987, 987, 994, 994, 1002, 1002, 1046, 1046, 1120, 1120, 1133, 1133, 1167, 1167, 1179, 1179, 1197, 1197, 1216, 1216, 1256, 1256, 1303, 1303, 1468, 1468, 1470, 1470, 2673, 2673, 2801, 2801], "q = (0, 1/2, 1/2)": [-378, -378, -240, -240, 50, 50, 55, 55, 62, 62, 64, 64, 72, 72, 76, 76, 87, 87, 92, 92, 108, 108, 110, 110, 118, 118, 123, 123, 126, 126, 132, 132, 222, 222, 240, 240, 290, 290, 299, 299, 381, 381, 400, 400, 453, 453, 456, 456, 524, 524, 531, 531, 599, 599, 607, 607, 671, 671, 691, 691, 915, 915, 916, 916, 990, 990, 996, 996, 1029, 1029, 1031, 1031, 1124, 1124, 1131, 1131, 1166, 1166, 1183, 1183, 1192, 1192, 1202, 1202, 1266, 1266, 1295, 1295, 1469, 1469, 1469, 1469, 2742, 2742, 2757, 2757], "q = (1/2, 1/2, 1/2)": [-369, -369, -256, -256, 45, 45, 48, 48, 50, 50, 55, 55, 72, 72, 74, 74, 86, 86, 88, 88, 112, 112, 112, 112, 116, 116, 119, 119, 129, 129, 137, 137, 216, 216, 236, 236, 292, 292, 301, 301, 381, 381, 401, 401, 451, 451, 455, 455, 525, 525, 537, 537, 587, 587, 628, 628, 673, 673, 702, 702, 917, 917, 917, 917, 991, 991, 995, 995, 1027, 1027, 1036, 1036, 1126, 1126, 1128, 1128, 1168, 1168, 1187, 1187, 1194, 1194, 1214, 1214, 1259, 1259, 1300, 1300, 1468, 1468, 1469, 1469, 2743, 2743, 2749, 2749]}, "dispersion_cm-1": {"(ζ, 0, 0)": {"ζ = 0": [-774, -769, -94, 0, 0, 0, 48, 53, 59, 61, 66, 69, 71, 75, 77, 78, 81, "…", 1504, 2672, 2675, 2782, 2828], "ζ = 1/4*": [-776, -771, -74, 12, 22, 44, 45, 47, 61, 62, 62, 70, 72, 74, 76, "…", 1503, 2670, 2678, 2786, 2826], "ζ = 1/2": [-777, -773, -53, 30, 32, 37, 41, 58, 62, 63, 67, 69, 74, 76, 76, 83, "…", 1502, 2672, 2675, 2800, 2813]}, "(0, ζ, 0)": {"ζ = 0": [-774, -368, -79, 0, 0, 0, 48, 53, 59, 61, 66, 68, 69, 73, 77, 79, 81, "…", 1483, 2670, 2675, 2784, 2828], "ζ = 1/4*": [-677, -328, -136, 21, 27, 39, 49, 55, 55, 57, 61, 63, 65, 73, 76, "…", 1479, 2671, 2675, 2788, 2818], "ζ = 1/2": [-447, -447, -92, -92, 30, 30, 51, 51, 58, 58, 63, 63, 71, 71, 75, 75, 88, 88, 94, 94, 104, 104, 104, 104, 117, 117, 119, 119, 129, 129, "…", 1295, 1295, 1467, 1467, 1471, 1471, 2673, 2673, 2800, 2800]}, "(0, 0, ζ)": {"ζ = 0": [-774, -767, -94, 0, 0, 0, 48, 53, 59, 61, 66, 69, 71, 74, 74, 78, 81, 81, "…", 1484, 2675, 2782, 2814, 2828], "ζ = 1/4*": [-773, -768, -63, 16, 18, 36, 44, 50, 55, 65, 68, 70, 71, 73, 77, "…", 1483, 2693, 2769, 2817, 2826], "ζ = 1/2": [-771, -771, 29, 29, 32, 32, 44, 44, 58, 58, 66, 66, 72, 72, 78, 78, 90, 90, 96, 96, 106, 106, 109, 109, 117, 117, 121, 121, 129, 129, "…", 1325, 1325, 1459, 1459, 1481, 1481, 2733, 2733, 2822, 2822]}}, "density_of_states": {"bin_width_cm-1": 200, "percent_of_modes": [31, 10, 12, 6, 9, 15, 6, 4, 0, 0, 0, 0, 0, 4, 1], "percent_imaginary": 3.4}, "mean_frequency_cm-1": null, "zero_point_energy_meV_per_atom": null, "vibrational_entropy_J_per_K_mol_atoms": null, "isochoric_heat_capacity_J_per_K_mol_atoms": null}, "ground_state": {"method": "r²SCAN", "program": "our DFT code", "energy_above_hull_meV_per_atom": 9, "magnetic_order": "none"}, "notes_on_the_results": {"notes": ["There are imaginary modes at 8 of the 8 wavevectors that were calculated. The lowest calculated mode is 777i cm⁻¹ at q = (1/2, 0, 0). It has 73% of its kinetic energy on H and 18% on P. H moves furthest. So the crystal would distort at 0 K, unless zero-point motion prevents it. Heat can make such a structure stable, which harmonic phonons can't show.", "The optical frequencies at Γ are without the shift of the longitudinal modes, which takes none above the highest.", "The sums over the modes don't count as values, since they need every mode to be real. With every imaginary mode, which is 3.4% of all, taken as a real one of the same size, the sums over the zone give a mean frequency of 676 cm⁻¹, a zero-point energy of 125.6 meV per atom, and at 298 K an entropy of 18.7 and a heat capacity of 13.9 J/(K·mol of atoms). The lowest gap in the spectrum runs from 434 to 442 cm⁻¹.", "The remaining notes are on the crystal's structure and ground state.", "The crystal lies 9 meV per atom above another structure of this formula, one from the Materials Project in space group Fdd2."]}, "run_times": {"this_property": ["Our DFT code, r²SCAN single point (32 atoms, 32 k-points): 35 s on 4 vCPUs (Intel Xeon).", "Our DFT code, r²SCAN single point, 226 runs: from 5 s (32 atoms, 32 k-points) to 48 s (64 atoms, 16 k-points) on 16 vCPUs, summing to 82 min.", "Our DFT code, r²SCAN DFPT permittivity and Born charges with their ground state (32 atoms, 24 k-points, further k-points of its own for the field's response): 18 s on 16 vCPUs (AMD EPYC).", "phonopy, phonon spectrum and thermal properties from given force constants (32 atoms): 13 s on 4 vCPUs (AMD EPYC).", "phonopy, phonon density of states from given force constants (32 atoms): 6 s on 4 vCPUs (AMD EPYC).", "phonopy, phonon dispersion from given force constants (32 atoms): 3 s on 4 vCPUs (AMD EPYC).", "Together these used 22 vCPU-hours."]}}